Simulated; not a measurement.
{"formula": "Mg2NbVO6", "space_group": "R3", "property": "piezoelectric response", "method": {"name": "r²SCAN+U (U = 1 eV on V), from the Berry phases and stresses of strained cells, the Born charges and the vibrations at Γ, at 0 K, with those charges from Berry phases, and with the electronic permittivity in HSE06, in its magnetic order and averaged over that order's domains", "program": "dft", "known_error": "In our tests of r²SCAN on three crystals like wurtzite, d₃₃ was 2 to 20% from the measured one, and a soft crystal's coefficients, or those whose electrons' and atoms' parts largely cancel, can be much further off; none of those tests was on a magnet."}, "notes": ["Perturbation theory here doesn't take r²SCAN with spin, so the electronic permittivity, on which k² and g rest in part, is HSE06's. In our tests HSE06's electronic permittivity was 5% below the measured one in MnO, and 7 to 25% below PBEsol+U's in four oxides.", "The coefficients are the independent ones of one structural domain, in Voigt's notation, with x along a and y in the plane of a and b. e is for a held strain, and d for a free crystal. Both change sign in the inverted crystal.", "The remaining notes are on the crystal's structure and ground state.", "In our tests on oxides, the gap in r²SCAN with a U missed measured ones by 0.5 eV on average, and was about as often too wide as too narrow.", "r²SCAN+U can choose the wrong magnetic order, or give one to a crystal that really has none."], "structure": {"cell": {"a": 5.138, "c": 13.877}, "sites": [["Mg", "3a", 0, 0, 0], ["Mg", "3a", 0, 0, 0.4945], ["Nb", "3a", 0, 0, 0.2069], ["V", "3a", 0, 0, 0.7071], ["O", "9b", 0.0396, 0.3485, 0.2728], ["O", "9b", 0.042, 0.6856, 0.7743]], "relaxed_in": "r²SCAN+U (U = 1 eV on V)", "starting_structure": "a calculated one from the Alexandria database"}, "values": {"largest_longitudinal_e_C_per_m2": 0.91, "largest_longitudinal_d_pC_per_N": 4.2, "largest_shear_d_pC_per_N": 8.0, "size_of_hydrostatic_d_pC_per_N": 1.7, "largest_longitudinal_g_mV_m_per_N": 19.3, "largest_thickness_coupling_k2_percent": 1.4, "largest_shear_thickness_coupling_k2_percent": 1.9, "largest_clamped_film_e31f_C_per_m2": 1.06, "largest_harvesting_figure_GPa": 4.8, "e_C_per_m2": {"e11": 0.53, "e14": 0.33, "e15": -0.32, "e22": 0.22, "e31": -0.05, "e33": 0.91}, "d_pC_per_N": {"d11": 2.9, "d14": 3.8, "d15": -4.8, "d22": 0.9, "d31": -1.1, "d33": 3.9}, "elastic_constants_GPa": {"C11": 319, "C12": 137, "C13": 114, "C33": 296, "C44": 71.7, "C14": 7.2, "C15": 6.3}}, "ground_state": {"method": "r²SCAN+U", "program": "dft", "energy_above_hull_meV_per_atom": 39, "magnetic_order": "antiferromagnetic"}, "notes_on_the_results": {"notes": ["The longitudinal e is largest in size along c, at +0.91 C/m². Of that, +0.43 comes from the electrons with the atoms held, and +0.48 from the atoms' shifts, to which the vibration at 303 cm⁻¹ (67% Mg, 17% O and 16% V, by kinetic energy) gives +0.36.", "A plate's most nearly longitudinal thickness vibration has a coupling k² of up to 1.4%, with the plate's normal along c. Along it, the static permittivity with the cell held is 22.3, and the stiffness against stretching is 296 GPa. A shear thickness vibration's k² is up to 1.9%, with the normal along (x, y, z) = (0.27, 0.53, 0.81). Its motion is along (x, y, z) = (0.70, 0.49, −0.53), with an e of 0.62 C/m² in size and a stiffness at zero field of 94.2 GPa. The static permittivity along that normal is 23.9.", "In a film that its substrate holds in the plane, the transverse coefficient e₃₁,f, which is the charge on its faces for a stretch in the plane, is up to 1.06 C/m² in size, with the film's normal along (x, y, z) = (0.65, 0.71, 0.29). With that normal, e₃₁,f is +1.06 C/m² for a stretch along (x, y, z) = (0.70, −0.40, −0.58), against +0.39 for one across that. Of the +1.06, +0.09 comes from the electrons with the atoms held, and +0.97 from the atoms' shifts, to which the vibration at 205 cm⁻¹ (42% O, 35% Nb and 19% V, by kinetic energy) gives +0.89. The harvesting figure e₃₁,f²/ε is up to 4.8 GPa, with the normal along (x, y, z) = (0.65, 0.70, 0.31), where the film's relative permittivity is 26.6.", "In size, the largest longitudinal d is 4.2 pC/N, along (x, y, z) = (0.55, 0.77, 0.32). The largest voltage coefficient g of a plate with electrodes on its faces, which is d over the free crystal's permittivity, both along its normal, is 19.3 mV m/N, along c. The largest shear coefficient of any cut is 8.0 pC/N in size, with the field along (x, y, z) = (0.07, 0.99, 0.09), and the shear in a plane that contains the field. The hydrostatic coefficient, which is the polarisation that an equal pressure on all sides gives, is 1.7 pC/N in size. For a field along the polar axis, in whichever sense gives the larger result, the least of the three principal strain coefficients is −1.2 pC/N.", "For comparison, the crystal was relaxed again and calculated wholly in PBEsol, with a U of 2.4 eV on V. Its volume there is 0.3% smaller. Its gap on the k-mesh is then 1.33 eV. That gives a largest longitudinal e of 1.19 C/m² and d of 12.2 pC/N. That relaxation, and any run in PBEsol with phonons or Berry phases, count in this record's times, but not in its values."]}, "run_times": {"this_property": ["r²SCAN+U finite-difference Γ-point phonons with their ground state (20 atoms, 72 k-points, spin-polarised): 37 min on 16 vCPUs (Intel Xeon).", "r²SCAN+U single point with Berry-phase polarisation, 74 runs (20 atoms, spin-polarised): from 36 s (144 k-points) to 2.5 min (210 k-points) on 16 vCPUs, summing to 74 min.", "HSE06 single point (20 atoms, 24 k-points, spin-polarised): 4.7 min on 16 vCPUs (Intel Xeon).", "HSE06 DFPT permittivity and Born charges with their ground state (20 atoms, 24 k-points, further k-points of its own for the field's response, spin-polarised): 6.7 min on 32 vCPUs (Intel Xeon).", "PBEsol+U single point, 4 runs (20 atoms, spin-polarised): from 11 s (24 k-points, light settings) to 33 s (54 k-points) on 4 vCPUs (Intel Xeon), summing to 88 s.", "PBEsol+U single point (20 atoms, 192 k-points, spin-polarised): 14 s on 16 vCPUs (AMD EPYC).", "PBEsol+U search for the lowest filling of the orbitals, 2 runs (20 atoms, 12 k-points, spin-polarised, light settings): 9 to 40 s each on 4 vCPUs.", "PBEsol+U relaxation (20 atoms, 54 k-points, spin-polarised, 6 steps): 30 s on 16 vCPUs (Intel Xeon).", "PBEsol+U single point with band energies, 3 runs (20 atoms, 192 k-points, spin-polarised): from 19 s (bands at 15 k-points) to 48 s (bands at 132 k-points) on 16 vCPUs, summing to 87 s.", "PBEsol+U DFPT Γ-point phonons, permittivity and Born charges with their ground state (20 atoms, 108 k-points, further k-points of its own for the field's response, spin-polarised): 3.5 min on 16 vCPUs (AMD EPYC).", "PBEsol+U single point with Berry-phase polarisation, 13 runs (20 atoms, 210 k-points, spin-polarised): 19 to 50 s each on 16 vCPUs, summing to 7.3 min.", "Together these used 38 vCPU-hours."]}}